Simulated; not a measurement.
{"formula": "Tb3Co2Ge4", "space_group": "C2/m", "property": "plasma frequency and Fermi velocity", "method": {"name": "r²SCAN", "program": "Our DFT code and BoltzTraP2 26.3.1", "known_error": "In our tests on 28 metals, its plasma frequencies missed the measured ones by 13% in the median and were mostly too high, most of all in the magnets Fe and FeSn, at 1.7 and 2.6 times the measured."}, "notes": ["BoltzTraP2 interpolated the bands from 2528 irreducible k-points. The sums over the Fermi surface are at 300 K, without spin–orbit coupling, averaged over magnetic domains. The plasma frequency is Drude's, unscreened. All electrons are taken to have one mean free path λ, which isn't calculated. Correlations that make electrons heavier are left out.", "These are the figures of the magnetic order that is given, and can change much with that order.", "The remaining notes are on the crystal's structure and ground state.", "Tb is calculated as trivalent, with its 4f electrons held in the core, so their moment and levels are left out. Its PAW file is pslibrary's, regenerated with an added f projector that was set by agreement with VASP.", "r²SCAN puts the magnetic metals Cr, Fe and Co too low in energy beside many of their compounds, so one that has been made can seem unstable, most of all where that element is among its competing phases.", "A non-collinear magnetic order, of which none was calculated, may be lower.", "r²SCAN can give a metal moments that are too large, or that the real one lacks, and can choose the wrong order."], "structure": {"cell": {"a": 10.646, "b": 4.16, "c": 8.059, "beta": 107.89}, "sites": [["Tb", "2a", 0, 0, 0], ["Tb", "4i", 0.3752, 0, 0.3089], ["Co", "4i", 0.3105, 0, 0.6339], ["Ge", "4i", 0.0981, 0, 0.3999], ["Ge", "4i", 0.2898, 0, 0.9209]], "relaxed_in": "r²SCAN", "starting_structure": "a calculated one from the Materials Project"}, "values": {"plasma_frequency_eV": 2.17, "rms_fermi_velocity_1e5_m_per_s": 2.74, "resistivity_times_mean_free_path_1e-16_ohm_m2": 31.2, "lowest_plasma_frequency_eV": 1.67, "highest_plasma_frequency_eV": 2.53, "resistivity_times_mean_free_path_along_best_axis_1e-16_ohm_m2": 24.0, "resistivity_times_mean_free_path_along_worst_axis_1e-16_ohm_m2": 48.3}, "ground_state": {"method": "r²SCAN", "program": "our DFT code", "energy_above_hull_meV_per_atom": 16, "magnetic_order_without_4f_moments": "antiferromagnetic"}, "notes_on_the_results": {"notes": ["The plasma frequency is 2.53 eV at 17° from a, 2.21 along b and 1.67 at 17° from the normal to the ab plane, with a root mean square of 2.17. On their own k-mesh, these sums have 0.45 states per eV and atom at the Fermi level.", "The resistivity times λ is 24.0 × 10⁻¹⁶ Ω m² at 16° from a, 29.7 along b and 48.3 at 16° from the normal to the ab plane, with a harmonic mean of 31.2."]}, "run_times": {"this_property": ["Our DFT code, r²SCAN single point with band energies, 12 runs (18 atoms, 270 k-points, spin-polarised): from 81 s (bands at 122 k-points) to 3.4 min (bands at 320 k-points) on 16 vCPUs (AMD EPYC), summing to 24 min.", "BoltzTraP2, band interpolation and Boltzmann transport, 4 runs (18 atoms, 14 bands): from 4 s (122 irreducible k-points) to 35 s (2,528 irreducible k-points) on 4 vCPUs (AMD EPYC), summing to 49 s.", "Together these used 6.5 vCPU-hours."]}}